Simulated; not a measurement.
{"formula": "LiP", "space_group": "P2_1/c", "property": "phonon spectrum", "method": {"name": "harmonic phonons by finite displacements in r²SCAN", "program": "The DFT code for the forces and phonopy 4.13 for the interpolation, with our own scripts for the force constants and sums", "known_error": "In our tests of r²SCAN on insulators without moments, the highest optical frequency at Γ, without any longitudinal shift, was typically 1.3% from the measured one (91 crystals) and the entropy at 298 K 1.2% (62), with nine in ten within about 6 and 4%, but one soft polar mode was 30% too low."}, "notes": ["The force constants are from frozen waves at 8 distinct wavevectors, on a superlattice that is at least 9 Å across.", "The LO–TO splitting is from Born charges and ε∞ found by perturbation theory with r²SCAN.", "The optical frequencies at Γ are without the shift of the longitudinal modes.", "On a superlattice under 10 Å across the displacements may be off by 5% or more, since it has few of the long waves on which they rest.", "The sums over the modes are given whether or not the crystal survives to each temperature, and leave out anharmonicity and thermal expansion.", "An instability between the calculated wavevectors could be missed, as could a weak one to a uniform strain.", "The Debye temperature is that of a Debye spectrum with the same mean frequency, and can lie far from the usual one, which rests on the sound waves.", "The dispersion's lines are in the reciprocal axes of the conventional cell, and run from Γ up to the wave that doubles the primitive cell. A point with * is interpolated, which is least sure for the lowest branches, and can make a real mode imaginary. At ζ = 0 the longitudinal modes have their shift for that direction. On a superlattice under 10 Å across, a low mode with * can be off by half or more, as one was in our test of HfVGe.", "Wavevectors q are in the reciprocal axes of the conventional cell.", "The remaining notes are on the crystal's structure and ground state.", "The gap in r²SCAN is typically 20 to 30% too narrow, by our tests."], "structure": {"cell": {"a": 5.602, "b": 4.948, "c": 10.236, "beta": 117.98}, "sites": [["Li", "4e", 0.2159, 0.1132, 0.329], ["Li", "4e", 0.2266, 0.6587, 0.5308], ["P", "4e", 0.3059, 0.157, 0.6127], ["P", "4e", 0.3167, 0.6057, 0.2923]], "relaxed_in": "r²SCAN", "starting_structure": "a measured one from the Crystallography Open Database"}, "values": {"has_imaginary_modes": false, "highest_frequency_cm-1": 436, "optical_frequencies_at_gamma_cm-1": [87, 99, 109, 146, 148, 151, 171, 171, 184, 187, 189, 201, 204, 204, 221, 222, 224, 230, 243, 245, 246, 259, 265, 274, 284, 285, 290, 303, 308, 336, 340, 344, 352, 357, 373, 375, 378, 386, 392, 412, 412, 414, 414, 427, 428], "highest_longitudinal_frequency_at_gamma_cm-1": 432, "frequencies_at_zone_boundary_cm-1": {"q = (0, 0, 1/2)": [58, 58, 66, 66, 103, 103, 135, 135, 165, 165, 167, 167, 195, 195, 201, 201, 220, 220, 224, 224, 244, 244, 247, 247, 268, 268, 284, 284, 297, 297, 311, 311, 336, 336, 349, 349, 367, 367, 375, 375, 389, 389, 412, 412, 414, 414, 428, 428], "q = (1/2, 0, 0)": [85, 89, 95, 102, 109, 110, 142, 150, 157, 159, 171, 173, 177, 195, 199, 205, 205, 207, 225, 230, 238, 244, 245, 246, 261, 264, 285, 289, 291, 293, 310, 315, 328, 337, 340, 348, 367, 369, 372, 383, 385, 390, 412, 412, 415, 416, 429, 429], "q = (1/2, 0, 1/2)": [91, 91, 92, 92, 121, 121, 134, 134, 164, 164, 166, 166, 191, 191, 207, 207, 210, 210, 217, 217, 234, 234, 254, 254, 263, 263, 285, 285, 292, 292, 318, 318, 336, 336, 339, 339, 365, 365, 380, 380, 387, 387, 413, 413, 414, 414, 431, 431], "q = (1/2, 1/2, 1/2)": [107, 107, 117, 117, 132, 132, 137, 137, 173, 173, 174, 174, 195, 195, 206, 206, 209, 209, 226, 226, 242, 242, 244, 244, 264, 264, 272, 272, 290, 290, 298, 298, 350, 350, 359, 359, 368, 368, 386, 386, 394, 394, 395, 395, 431, 431, 432, 432], "q = (0, 1/2, 0)": [111, 111, 120, 120, 129, 129, 138, 138, 170, 170, 176, 176, 187, 187, 204, 204, 216, 216, 220, 220, 237, 237, 255, 255, 267, 267, 272, 272, 282, 282, 296, 296, 342, 342, 356, 356, 369, 369, 384, 384, 397, 397, 404, 404, 426, 426, 431, 431], "q = (0, 1/2, 1/2)": [114, 114, 123, 123, 128, 128, 134, 134, 172, 172, 177, 177, 189, 189, 207, 207, 210, 210, 227, 227, 243, 243, 250, 250, 265, 265, 270, 270, 284, 284, 296, 296, 343, 343, 351, 351, 366, 366, 384, 384, 400, 400, 403, 403, 428, 428, 430, 430], "q = (1/2, 1/2, 0)": [115, 115, 118, 118, 128, 128, 139, 139, 168, 168, 173, 173, 197, 197, 207, 207, 214, 214, 227, 227, 236, 236, 253, 253, 258, 258, 272, 272, 289, 289, 298, 298, 345, 345, 358, 358, 373, 373, 384, 384, 393, 393, 398, 398, 431, 431, 432, 432]}, "dispersion_cm-1": {"(ζ, 0, 0)": {"ζ = 0": [0, 0, 0, 87, 99, 109, 146, 148, 151, 171, 171, 185, 188, 189, 204, 204, 221, 222, 222, 230, 236, 243, 245, 246, 265, 268, 274, 283, 290, 303, 308, 320, 336, 340, 346, 352, 357, 373, 376, 378, 386, 392, 412, 412, 414, 415, 428, 429], "ζ = 1/4*": [53, 60, 93, 98, 103, 112, 135, 138, 162, 164, 167, 175, 178, 193, 197, 203, 218, 222, 226, 230, 230, 243, 246, 254, 262, 270, 276, 280, 291, 295, 315, 315, 338, 339, 342, 352, 359, 369, 377, 377, 385, 392, 412, 414, 414, 415, 429, 430], "ζ = 1/2": [85, 89, 95, 102, 109, 110, 142, 150, 157, 159, 171, 173, 177, 195, 199, 205, 205, 207, 225, 230, 238, 244, 245, 246, 261, 264, 285, 289, 291, 293, 310, 315, 328, 337, 340, 348, 367, 369, 372, 383, 385, 390, 412, 412, 415, 416, 429, 429]}, "(0, ζ, 0)": {"ζ = 0": [0, 0, 0, 87, 99, 109, 146, 148, 151, 171, 171, 184, 187, 189, 201, 204, 204, 221, 222, 224, 230, 243, 246, 247, 259, 265, 274, 284, 285, 290, 305, 308, 340, 344, 345, 357, 373, 375, 378, 384, 392, 402, 412, 413, 414, 414, 427, 428], "ζ = 1/4*": [61, 64, 98, 112, 113, 119, 127, 147, 155, 168, 172, 184, 187, 192, 206, 209, 218, 219, 228, 230, 234, 239, 243, 251, 256, 257, 268, 272, 281, 290, 295, 314, 338, 349, 356, 360, 370, 375, 381, 384, 390, 403, 405, 407, 416, 418, 431, 433], "ζ = 1/2": [111, 111, 120, 120, 129, 129, 138, 138, 170, 170, 176, 176, 187, 187, 204, 204, 216, 216, 220, 220, 237, 237, 255, 255, 267, 267, 272, 272, 282, 282, 296, 296, 342, 342, 356, 356, 369, 369, 384, 384, 397, 397, 404, 404, 426, 426, 431, 431]}, "(0, 0, ζ)": {"ζ = 0": [0, 0, 0, 87, 99, 109, 146, 148, 151, 171, 171, 185, 189, 194, 201, 204, 204, 221, 222, 230, 243, 245, 246, 250, 265, 274, 283, 285, 290, 303, 308, 314, 336, 340, 346, 352, 357, 373, 375, 378, 386, 392, 412, 412, 414, 414, 428, 428], "ζ = 1/4*": [31, 35, 55, 82, 84, 121, 136, 144, 157, 168, 169, 177, 188, 200, 201, 203, 208, 222, 222, 228, 243, 245, 245, 250, 265, 272, 284, 285, 292, 304, 307, 313, 336, 338, 348, 351, 361, 373, 373, 378, 387, 392, 412, 412, 414, 414, 428, 428], "ζ = 1/2": [58, 58, 66, 66, 103, 103, 135, 135, 165, 165, 167, 167, 195, 195, 201, 201, 220, 220, 224, 224, 244, 244, 247, 247, 268, 268, 284, 284, 297, 297, 311, 311, 336, 336, 349, 349, 367, 367, 375, 375, 389, 389, 412, 412, 414, 414, 428, 428]}}, "density_of_states": {"bin_width_cm-1": 25, "percent_of_modes": [0, 0, 1, 3, 7, 5, 6, 6, 10, 9, 9, 7, 3, 5, 8, 9, 7, 5]}, "mean_frequency_cm-1": 264, "mean_frequency_by_element_cm-1": {"Li": 270, "P": 258}, "debye_temperature_of_the_mean_frequency_K": 506, "widest_gap_cm-1": 0, "zero_point_energy_meV_per_atom": 49.1, "vibrational_free_energy_meV_per_atom": {"50 K": 49, "100 K": 47, "200 K": 37, "298 K": 17, "600 K": -83, "1000 K": -273}, "vibrational_entropy_J_per_K_mol_atoms": {"50 K": 1.1, "100 K": 5.2, "200 K": 15.1, "298 K": 23.1, "600 K": 39.2, "1000 K": 51.6}, "isochoric_heat_capacity_J_per_K_mol_atoms": {"50 K": 2.9, "100 K": 9.8, "200 K": 18.3, "298 K": 21.5, "600 K": 24.0, "1000 K": 24.6}, "isochoric_specific_heat_at_298_K_J_per_g_K": 1.14, "mean_on_site_force_constant_N_per_m": {"Li": 32, "P": 149}, "rms_displacement_along_one_axis_at_298_K_Å": {"Li": 0.15, "P": 0.1}, "rms_displacement_along_one_axis_at_0_K_Å": {"Li": 0.1, "P": 0.054}, "rms_displacement_by_axis_at_298_K_Å": {"Li": {"a": 0.157, "b": 0.129, "c": 0.167}, "P": {"a": 0.101, "b": 0.098, "c": 0.102}}}, "ground_state": {"method": "r²SCAN", "program": "dft", "energy_above_hull_meV_per_atom": 0, "magnetic_order": "none"}, "notes_on_the_results": {"notes": ["The zone's boundary is listed only where a wave doubles the cell. The softest mode there has 82% of its kinetic energy on P and 18% on Li.", "The spectrum has no gap wider than 6 cm⁻¹."]}, "run_times": {"this_property": ["r²SCAN single point (16 atoms, 128 k-points): 22 s on 4 vCPUs (AMD EPYC).", "r²SCAN single point, 108 runs: from 8 s (16 atoms, 128 k-points) to 19 s (32 atoms, 64 k-points) on 16 vCPUs (AMD EPYC), summing to 24 min.", "r²SCAN DFPT permittivity and Born charges with their ground state (16 atoms, 100 k-points, further k-points of its own for the field's response): 23 s on 16 vCPUs (AMD EPYC).", "phonopy, phonon spectrum and thermal properties from given force constants (16 atoms): 4 s on 4 vCPUs (AMD EPYC).", "phonopy, phonon density of states from given force constants (16 atoms): 2 s on 4 vCPUs (AMD EPYC).", "phonopy, phonon dispersion from given force constants (16 atoms): 2 s on 4 vCPUs (AMD EPYC).", "Together these used 6.6 vCPU-hours."]}}